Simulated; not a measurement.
{"formula": "MgCdTe2", "space_group": "R3m", "property": "self-trapping of a carrier as a small polaron", "of": {"carrier": "hole"}, "method": {"name": "r²SCAN+rVV10 supercell at one k-point, searched from several distortions in PBEsol, with the carrier's self-interaction avoided by taking its energy from an orbital of the distorted, neutral cell and its forces from a run with a twentieth of it", "program": "VASP 6.6.1, with our DFT code for the permittivities", "known_error": "In 34 cases in oxides and halides, of which only three were free holes, it agreed with measurement on whether a carrier traps itself."}, "notes": ["A starting distortion around a single atom was calculated for Te, and for no other element.", "The values leave out spin–orbit coupling.", "The remaining notes are on the crystal's structure and ground state.", "The gap in r²SCAN+rVV10 is typically 20 to 30% too narrow, by our tests.", "With spin–orbit coupling a gap in r²SCAN+rVV10 is usually too narrow, so it needn't be nearer the real one than the gap without."], "structure": {"cell": {"a": 4.585, "c": 22.399}, "sites": [["Mg", "3a", 0, 0, 0], ["Cd", "3a", 0, 0, 0.4986], ["Te", "3a", 0, 0, 0.3725], ["Te", "3a", 0, 0, 0.8755]], "relaxed_in": "r²SCAN+rVV10", "starting_structure": "a calculated one from the Alexandria database"}, "values": {"trapping_energy_eV": 0.0}, "ground_state": {"method": "r²SCAN+rVV10", "program": "our DFT code", "energy_above_hull_meV_per_atom": 2, "magnetic_order": "none"}, "notes_on_the_results": {"notes": ["The supercell has 48 atoms, and its images lie 12.1 Å apart. In that cell, at one mean-value k-point, away from Γ, VASP relaxed four starting distortions with PBEsol, in which none bound the hole, and then the likeliest of them with r²SCAN+rVV10. In r²SCAN+rVV10, at that k-point, the undistorted cell's highest filled orbital is 87% on Te and 11% on Cd, counting only what lies within spheres about the atoms.", "No self-trapped hole was found. From the likeliest starting structure it spread too far to count as localised in both functionals, even when the forces that it exerts on the atoms were artificially increased. So the trapping energy is given as 0. A large polaron, wider than the cell, isn't ruled out."]}, "run_times": {"this_property": ["Our DFT code, r²SCAN single point, 2 runs (4 atoms): 4 s (64 k-points) and 8 s (256 k-points) on 4 vCPUs (AMD EPYC).", "Our DFT code, r²SCAN single point with band energies, 2 runs (4 atoms, 64 k-points): 5 s (bands at 3 k-points) and 11 s (bands at 68 k-points) on 4 vCPUs (AMD EPYC).", "Our DFT code, r²SCAN DFPT Γ-point phonons, permittivity and Born charges with their ground state (4 atoms, 108 k-points, 500-point k-mesh for the density and further k-points of its own for the field's response): 48 s on 4 vCPUs (AMD EPYC).", "pydefect, finite-size charge corrections: 2 s on 4 vCPUs (Intel Xeon)."]}}